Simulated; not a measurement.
{"formula": "Bi4PdO7", "space_group": "C2/m", "property": "electric field gradients and quadrupole couplings", "method": {"name": "r²SCAN", "program": "dft", "known_error": "In our tests on 74 crystals, 83 quadrupole couplings of various elements lay typically 10% from the measured ones, and within 25% four times in five, though small ones can be far off."}, "notes": ["The gradients are for atoms at rest. Vzz is the tensor's principal value of largest size. A coupling is the size of eQVzz/h, for the isotope's tabulated quadrupole moment Q (Stone, IAEA, INDC(NDS)-0833, 2021, and for Bi arXiv:2503.19488). A site's number counts its element's sites in the structure's order. The gradients are calculated with harder PAW data than usual, which can change the gradients at elements other than Bi by about a tenth.", "Spin–orbit coupling is left out, which can move the gradients at and beside Bi. In our tests it moved some heavy elements' by next to nothing, and Bi's in Bi₂Se₃ by over half."], "caution": "The crystal's structure or ground state is in some doubt; see the notes after the results.", "structure": {"cell": {"a": 13.112, "b": 4.003, "c": 9.144, "beta": 132.5}, "sites": [["Bi", "4i", 0.247, 0, 0.8342], ["Bi", "4i", 0.421, 0, 0.6198], ["Pd", "2a", 0, 0, 0], ["O", "2b", 0, 0.5, 0], ["O", "4i", 0.0663, 0, 0.8527], ["O", "4i", 0.2034, 0, 0.5627], ["O", "4i", 0.3672, 0, 0.3132]], "relaxed_in": "r²SCAN", "starting_structure": "a calculated one from the Open Quantum Materials Database"}, "values": {"sites": {"Bi1": {"Vzz_1e21_V_per_m2": -47.7, "asymmetry": 0.32, "Vzz_axis": "towards a neighbouring O", "isotope": "209Bi", "quadrupole_coupling_size_MHz": 487, "highest_NQR_line_MHz": 80.4}, "Bi2": {"Vzz_1e21_V_per_m2": 4.23, "asymmetry": 0.55, "Vzz_axis": "towards a neighbouring O", "isotope": "209Bi", "quadrupole_coupling_size_MHz": 43.2, "highest_NQR_line_MHz": 7.02}, "Pd": {"Vzz_1e21_V_per_m2": null}, "O1": {"Vzz_1e21_V_per_m2": 12.5, "asymmetry": 0.53, "isotope": "17O", "quadrupole_coupling_size_MHz": 7.76, "highest_NQR_line_MHz": 2.22}, "O2": {"Vzz_1e21_V_per_m2": 8.94, "asymmetry": 0.11, "isotope": "17O", "quadrupole_coupling_size_MHz": 5.53, "highest_NQR_line_MHz": 1.66}, "O3": {"Vzz_1e21_V_per_m2": 3.49, "asymmetry": 0.07, "isotope": "17O", "quadrupole_coupling_size_MHz": 2.16, "highest_NQR_line_MHz": 0.647}, "O4": {"Vzz_1e21_V_per_m2": 1.96, "asymmetry": 0.4, "isotope": "17O", "quadrupole_coupling_size_MHz": 1.21, "highest_NQR_line_MHz": 0.354}}}, "ground_state": {"method": "r²SCAN", "program": "dft", "energy_above_hull_meV_per_atom": 100, "magnetic_order": "none"}, "notes_on_the_results": {"notes": ["In 10²¹ V/m², Vzz comes out as −6.27 (asymmetry 0.18) at Pd. That isn't given as a value, since it's what is left of large parts that cancel, on which our codes have disagreed.", "By Löwdin's projections, Bi1's p orbital along the axis of Vzz holds 0.62 electrons, and the two across it 0.55 each on average; Bi2's p orbital along the axis of Vzz holds 0.52 electrons, and the two across it 0.53 each on average. These counts move charge from anions to cations, so they compare only between sites with like neighbours, and to about 0.03 electron. In our tests an imbalance of under 0.2 electron followed the gradient poorly.", "The remaining notes are on the crystal's structure and ground state.", "In r²SCAN, a gap as narrow as this crystal's is often half the real one, or less."]}, "run_times": {"this_property": ["r²SCAN single point with electric field gradients (12 atoms, 225 k-points, 800 eV cutoff): 47 s on 4 vCPUs (AMD EPYC).", "r²SCAN single point (12 atoms, 225 k-points): 25 s on 4 vCPUs (AMD EPYC).", "Together these used 4.8 vCPU-minutes."]}}